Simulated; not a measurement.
{"fragment": "Me-amd", "formula": "C4H9N2", "covered_by": "Si*, 24 in the cell, or 17.7 a nm²", "abbreviations": {"Me-amd": "N,N'-dimethylacetamidinate, C4H9N2"}, "face": "Ru(10-15)", "about": "Part of a network of reactions for the thermal atomic layer deposition of Ru on itself. The slab was cut from the crystal at rev-vdW-DF2's lattice (a = 2.711, c = 4.276 Å), and is 7.2 Å thick, with its lowest 50% of atoms held. It has narrow (0001) terraces, between steps of both close-packed sorts. In rev-vdW-DF2's tests of this slab with Cl, CO and an adatom, a finer k-mesh than the energies' moved an energy of adsorption by up to 0.01 eV (0.6%), a wider cell (where the site was the same) by 0.01 eV (0.6%), and more held layers by 0.13 eV (7.0%), where the percentages are of those energies' mean size.", "method": "Plane-wave PAW DFT in our DFT code. rev-vdW-DF2 made the structures and vibrations, from starts that learned potentials proposed, and r²SCAN+rVV10, optB88-vdW and RPBE are single points on those structures. optB88-vdW is close kin to rev-vdW-DF2, so their agreement shows little. RPBE has no dispersion, so it binds large fragments too weakly, to the slab and to each other. A star marks what is adsorbed. Energies are electronic, with no zero-point energy unless they say so. PET-MAD ran with D3 dispersion. The slab is Ru80, with its lowest 40 atoms held, in a cell of 1.35 nm² by 27.5 Å, with a dipole correction. Its k-mesh is 2×2 shifted for structures and 3×3 for energies, which are extrapolated from a Gaussian smearing of 0.2 eV. Each energy had a search for lower electronic states. rev-vdW-DF2's also tested for a magnet, and the other methods have spin only where it found one. In a bond or a structure the slab's atoms are marked (s) and the layer's (l), and z is from the slab's highest atom under the layer alone. Atoms count as bonded within 1.22 times the sum of their covalent radii plus 0.1 Å, and hollows of different stacking aren't told apart. Wavenumbers are with the slab held still, so by the reduced mass the stretch of a bond to one of its atoms is too low, by up to about half where that atom is much the lighter. The layer is held still too, so the stretch of a heavy atom's bond to one of its light atoms can be several times too low. The layer serves as the surface. Its atoms stay near their places in the lowest arrangement found in which all touch the slab, and none of the slab's moves by over about 1.8 Å. Each energy is taken against that layer alone. Whatever the equation names is added to the whole layer. Whether such a layer would form, or last at a process's temperature, isn't tested here.", "the_layer_alone_in_rev-vdW-DF2": {"copies_by_their_bonds": {"Si to 5 Ru": 8, "Si to 2 Ru": 7, "Si to 3 Ru": 6, "Si to 1 Ru": 3}, "contacts_of_bonding_length_between_copies": {"Si–Si": 47}, "it_rebuilds_the_face": "It moves atoms of the slab by up to about 0.9 Å."}, "known_errors": ["Against 9 binding energies of H, O and small molecules on Ru, Rh and Ir, derived from measurements, the mean absolute error was 0.33 eV (29% of the mean size) in rev-vdW-DF2, 0.49 (43%) in r²SCAN+rVV10, 0.33 (29%) in optB88-vdW and 0.29 (25%) in RPBE. In rev-vdW-DF2, all of them were too strong. RPBE's error is mostly that of NH₃ and two alkanes, which it binds too weakly or not at all. In rev-vdW-DF2, 7 differences between them of over 0.2 eV (0.61 on average) were 25% off, and 100% had the right sign. So rev-vdW-DF2 missed our pass mark (0.2 eV and 25%, with differences under 50% off and 85% right in sign). Trends between faces are barely tested. No measured case had a halogen, a precursor or a large ligand, or was on Mo or a compound.", "That check is of clean faces. Among spectators only two values were checked, water's binding among O on Ru and CO's barrier to burning among O on Rh (with 0.44 of a layer, against the measured 0.5), and the mean absolute error was 0.18 eV (20% of the mean size) in rev-vdW-DF2, 0.33 (37%) in r²SCAN+rVV10, 0.18 (21%) in optB88-vdW and 0.27 (30%) in RPBE. These are too few for a pass.", "A lower arrangement may exist. A fragment that is no step's reactant has seldom had such a start.", "Of 161 random states and tops on covered faces, a search twice as long from another seed found one lower by over 0.1 eV for 29 (18%), by 1.12 eV at most, and only a higher one for 25. It found one for 1 of the 2 that had none.", "In 14 random cases with no spin in the narrower cells, VASP's r²SCAN+rVV10 gave the saddles' heights over their two ends within 0.008 eV of this program's on average (1.0% of their mean size), and 0.04 eV at worst."], "search": "The learned potential PET-MAD relaxed 112 starts, and then 96 changes to the lowest. Another learned potential relaxed the lowest again, with more starts. DFT relaxed 5 of the proposed structures.", "reaction": "4 CH4(g) + 2 NH3(g) → Me-amd* + 6.5 H2(g)", "its_energy_eV": {"covered": {"rev-vdW-DF2": 2.18, "r²SCAN+rVV10": 2.45, "optB88-vdW": 2.22, "RPBE": 4.29, "range": "2.11 eV, 76% of their mean size (0.27 eV without RPBE)", "signs": "agree"}, "clean": {"rev-vdW-DF2": 1.92, "r²SCAN+rVV10": 2.23, "optB88-vdW": 1.81, "RPBE": 4.03}}, "rise_from_the_clean_face_eV": {"rev-vdW-DF2": 0.26, "r²SCAN+rVV10": 0.22, "optB88-vdW": 0.4, "RPBE": 0.26, "range": "0.18 eV, 63% of their mean size (0.18 eV without RPBE)", "signs": "agree"}, "in_rev-vdW-DF2": {"bonded": "N to 1 Si (×2)", "bonded_on_the_clean_face": "N to 1 Ru (×2)", "bonds_to_the_slab_Å": {"N5–Si(l)": [1.84], "N11–Si(l)": [1.84]}, "own_bonds_Å": {"C1–N5": 1.47, "N5–C6": 1.34, "C6–C7": 1.5, "C6–N11": 1.34, "N11–C12": 1.47}, "bader_charge_e": -0.84, "bader_charges_e": {"C1": 0.31, "N5": -1.4, "C6": 1.02, "C7": 0.02, "N11": -1.4, "C12": 0.32}, "work_function_eV": {"the_layer_alone": 4.59, "with_it": 3.48}, "structure_Å": "C1 0.00 0.00 3.71; H2 -1.03 -0.35 3.51; H3 0.70 -0.76 3.33; H4 0.16 0.10 4.79; N5 0.28 1.26 3.01; C6 -0.23 2.41 3.50; C7 -1.20 2.38 4.64; H8 -1.69 1.41 4.72; H9 -1.98 3.14 4.49; H10 -0.70 2.61 5.59; N11 0.11 3.59 2.96; C12 -0.43 4.83 3.54; H13 -1.50 4.96 3.29; H14 0.11 5.68 3.11; H15 -0.29 4.85 4.63; Si(l) 1.14 1.14 1.39; Si(l) 0.96 3.77 1.34"}, "doubts": ["Some of these results are doubtful; see the notes after them."], "notes_on_the_results": {"doubts": ["Me-amd* moves distant atoms of the slab or the layer by up to 0.65 Å, so its energy may include a change of the face itself.", "The layer itself may not last. In rev-vdW-DF2 a structure of it in which a copy rose out of contact with the slab lay 1.55 eV lower, and was set aside."]}, "run_times": ["a search for a fragment's layers with the learned potential PET-MAD (112 atoms): 3,566 s on 16 vCPUs (AMD EPYC).", "anneals by molecular dynamics, and relaxations with a learned potential, and not DFT (104 atoms): 140 s on one shared H100.", "relaxations with a learned potential, and not DFT, 2 runs (104 to 119 atoms): 2 to 45 s each on one shared H100.", "rev-vdW-DF2 relaxation of a slab in our DFT code, 10 runs (104 to 119 atoms): 182 to 1,208 s each on 16 vCPUs (AMD EPYC, Intel Xeon).", "rev-vdW-DF2 single point on a slab in our DFT code, with a search for lower electronic states, 4 runs (104 to 119 atoms): 66 to 1,311 s each on 16 vCPUs (AMD EPYC, Intel Xeon).", "a search for a fragment's poses with the learned potential PET-MAD (119 atoms): 1,188 s on 16 vCPUs (AMD EPYC).", "r²SCAN+rVV10 single point on a slab in our DFT code, with a search for lower electronic states, 2 runs (104 to 119 atoms): 229 to 658 s each on 16 vCPUs (AMD EPYC, Intel Xeon).", "optB88-vdW single point on a slab in our DFT code, with a search for lower electronic states, 2 runs (104 to 119 atoms): 91 to 312 s each on 16 vCPUs (AMD EPYC, Intel Xeon).", "RPBE single point on a slab in our DFT code, with a search for lower electronic states, 2 runs (104 to 119 atoms): 87 to 129 s each on 16 vCPUs (AMD EPYC, Intel Xeon).", "rev-vdW-DF2 force constants of an adsorbate by finite differences in our DFT code, 3 runs (119 atoms): 983 to 1,715 s each on 16 vCPUs (AMD EPYC, Intel Xeon)."]}